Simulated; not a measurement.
{"formula": "Ba4Zr3TiO12", "space_group": "I4mm", "property": "Seebeck coefficient against doping and temperature", "of": {"carriers": "holes"}, "method": {"name": "Boltzmann equation at a constant relaxation time, on HSE06's bands with spin–orbit coupling, as our own script fitted them to its levels and r²SCAN's", "program": "The DFT code and BoltzTraP2 26.3.1"}, "notes": ["BoltzTraP2 interpolated the bands from 108 k-points that symmetry leaves distinct, and misses further points near the edges by about 1 meV.", "Each mass is that of one parabolic band with as many holes and the same conductivity or Seebeck coefficient.", "The values without an axis are for grains of all orientations side by side.", "While one sign of carrier conducts, the coefficient depends on how the relaxation time changes with energy, and not on its length. The second set of values has scattering in proportion to the density of states, which in doped crystals missed measurements by more, nearly always falling short, and sometimes had the wrong sign.", "Doping only moves the Fermi level in the static crystal's bands, which is crude at 10²¹ per cm³. Phonon drag and polarons are left out, and whether the crystal can be so doped or so heated isn't calculated.", "The remaining notes are on the crystal's structure and ground state.", "In a wide-gap oxide of Ti, V, Nb, Ta, Mo or W, the gap in r²SCAN is typically 0 to 15% below the measured edge of absorption, by our tests."], "caution": "Some of these results are doubtful; see the notes after them.", "values": {"net_doping_per_cm3": [1e+18, 1e+19, 1e+20, 1e+21], "seebeck_coefficient_microvolt_per_K": {"300 K": [717, 519, 326, 152], "600 K": [803, 604, 406, 212], "900 K": [836, 638, 440, 242]}, "seebeck_coefficient_with_scattering_by_density_of_states_microvolt_per_K": {"300 K": [605, 408, 225, 107], "600 K": [744, 546, 351, 175], "900 K": [798, 600, 402, 210]}, "seebeck_coefficient_by_axis_microvolt_per_K": {"a": {"300 K": [704, 506, 314, 145], "600 K": [796, 597, 400, 207], "900 K": [831, 632, 434, 237]}, "c": {"300 K": [764, 566, 366, 170], "600 K": [822, 623, 424, 225], "900 K": [849, 651, 452, 253]}}, "conductivity_over_relaxation_time_1e18_per_ohm_m_s": {"300 K": [0.014, 0.14, 1.4, 13], "600 K": [0.012, 0.12, 1.2, 12], "900 K": [0.011, 0.11, 1.1, 11]}, "conductivity_over_relaxation_time_by_axis_1e18_per_ohm_m_s": {"a": {"300 K": [0.016, 0.16, 1.6, 14], "600 K": [0.013, 0.13, 1.3, 13], "900 K": [0.012, 0.12, 1.2, 11]}, "c": {"300 K": [0.0088, 0.089, 0.92, 10], "600 K": [0.01, 0.1, 1.0, 10], "900 K": [0.0096, 0.096, 0.96, 9.5]}}, "fermi_level_below_the_valence_band_top_eV": {"300 K": [-0.14, -0.08, -0.02, 0.06], "600 K": [-0.35, -0.23, -0.11, 0.03], "900 K": [-0.57, -0.4, -0.22, -0.03]}, "conductivity_mass_in_electron_masses": {"300 K": [2.0, 2.0, 2.1, 2.2], "600 K": [2.3, 2.3, 2.3, 2.4], "900 K": [2.6, 2.6, 2.6, 2.7]}, "seebeck_mass_in_electron_masses": {"300 K": [5.6, 5.7, 5.8, 6.2], "600 K": [5.5, 5.5, 5.5, 5.3], "900 K": [4.7, 4.7, 4.7, 4.5]}, "highest_power_factor_over_relaxation_time_1e10_W_per_m_K2_s": {"300 K": 30, "600 K": 54, "900 K": 62}, "doping_at_that_power_factor_per_cm3": {"300 K": 1e+21, "600 K": 1e+21, "900 K": 1e+21}, "seebeck_coefficient_at_that_power_factor_microvolt_per_K": {"300 K": 152, "600 K": 212, "900 K": 242}, "gap_of_these_bands_eV": 4.14}, "structure": {"cell": {"a": 8.302, "c": 8.323}, "sites": [["Ba", "8c", 0.2495, 0.2495, 0], ["Zr", "2a", 0, 0, 0.2465], ["Zr", "4b", 0, 0.5, 0.2521], ["Ti", "2a", 0, 0, 0.7446], ["O", "2a", 0, 0, -0.0012], ["O", "2a", 0, 0, 0.5141], ["O", "4b", 0, 0.5, 0.0032], ["O", "8d", 0.2421, 0, 0.7533], ["O", "8d", 0.25, 0, 0.2558]], "relaxed_in": "r²SCAN", "starting_structure": "an ordered model of a disordered alloy, made by putting other elements into a structure from the Materials Project or the Crystallography Open Database and relaxing it with the learned potential PET-OMat"}, "ground_state": {"method": "r²SCAN", "program": "dft", "energy_above_hull_meV_per_atom": 10, "magnetic_order": "none"}, "notes_on_the_results": {"notes": ["The bands are r²SCAN's, corrected by a fit to HSE06's own levels at 35 k-points. Near the edges the fit misses a point that is left out of it by about 2 meV, on average.", "The bands have a gap of 4.14 eV, against a gap of 3.09 eV in r²SCAN with spin–orbit coupling.", "Within 0.3 eV of their top, the valence bands have maxima at the zone-boundary point k = (0, 0, 1) (one valley), at the zone-boundary point k = (0, 0, 1) (one valley, shared by 2 bands, 0.03 eV lower), at Γ (one valley, shared by 3 bands of one spin, 0.09 eV lower) and at Γ (one valley, shared by 2 bands, 0.21 eV lower). Here k is in the reciprocal axes of the conventional cell. Valleys with a barrier of under 15 meV between them count as one. Where the coupling parts the spins, a valley that is named for a point may lie beside it.", "The highest power factor is sought among the dopings of 10¹⁷ to 10²¹ per cm³ that give the coefficient the carriers' own sign, and leave the Fermi level within 0.5 eV of the gap. At 300, 600 and 900 K it is still rising at one of those limits."], "on_the_method": {"known_error": "In our only tests with gaps over 1 eV in r²SCAN, on three oxides and TiCoSb, whose gaps reach 2.2 eV, it fell short of all 14 measured coefficients, typically by a third."}}, "run_times": {"this_property": ["r²SCAN+SOC single point with band energies, 5 runs (20 atoms, 32 k-points): from 23 s (bands at 5 k-points) to 76 s (bands at 84 k-points) on 16 vCPUs (AMD EPYC), summing to 3.2 min.", "Gaussian-process model of a hybrid's correction to the bands, 3 runs: 1 to 2 s each on 4 vCPUs (AMD EPYC), summing to 4 s.", "HSE06+SOC single point with band energies, 3 runs (20 atoms, 16 k-points, light settings): from 2.7 min (bands at 9 k-points) to 3.7 min (bands at 12 k-points) on 32 vCPUs (AMD EPYC), summing to 9.4 min.", "BoltzTraP2, band interpolation and Boltzmann transport (20 atoms, 32 bands, 108 irreducible k-points): 13 s on 4 vCPUs (AMD EPYC).", "BoltzTraP2, band interpolation and search for valleys (20 atoms, 32 bands, 108 irreducible k-points): 3 s on 4 vCPUs (AMD EPYC).", "Together these used 5.9 vCPU-hours."]}}